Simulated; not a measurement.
{"formula": "Sc", "space_group": "P6_3/mmc", "property": "the elastic constants, and the bulk, shear and Young's moduli, in a hybrid", "method": {"name": "small strains in a hybrid, starting from the crystal as relaxed in r²SCANh", "program": "dft", "run_in": "r²SCANh", "in_general": "The crystal is strained slightly along each independent direction, in the hybrid that relaxed it and its own magnetic order. Each cell's atoms are relaxed on a coarse k-mesh, and r²SCAN's change of stress on a fine one corrects for that, except in a magnetic or correlated insulator, or where a strain nearly closes r²SCAN's gap. The moduli are Hill's means at 0 K. The DFT code relaxes the crystal and each strained cell's atoms, and gives the stresses. Our own scripts combine them and fit the constants."}, "caution": "Some of these results are doubtful; see the notes after them.", "values": {"bulk_modulus_in_GPa": 59, "shear_modulus_in_GPa": 41, "Young's_modulus_in_GPa": 101}, "structure": {"cell": {"a": 3.286, "c": 5.349}, "sites": [["Sc", "2c", "1/3", "2/3", 0.25]], "relaxed_in": "r²SCANh", "starting_structure": "a measured one from the Crystallography Open Database"}, "notes_on_the_results": {"notes": ["The DFT code strained the relaxed crystal in r²SCANh. Its largest moment is 0.50 μB. Its stresses are corrected for a coarse k-mesh by runs of r²SCAN. r²SCAN has next to no gap there, so that correction is rough. With unscreened exchange a metal's shear constants may be further off. HSE06 is poor for d metals. In a magnetic alloy or element, r²SCANh has several states of the d orbitals, and one of lower symmetry may lie below this one. In our tests in HSE06 one did in four of eight such metals, by 0.04 to 0.21 eV per atom.", "Elastic constants in GPa (atoms relaxed under strains of about 2%, x along a and y in the plane of a and b): C₁₁ = 117, C₁₂ = 44.5, C₁₃ = 17.9, C₃₃ = 137, C₄₄ = 38.8.", "A polycrystal, by Hill's mean: bulk modulus 59.1 GPa, shear modulus 41.4 GPa, Young's modulus 101 GPa, Poisson's ratio 0.22.", "With 1,764 k-points on the coarse mesh in place of 1,152, the bulk and shear moduli are 59.2 and 41.3 GPa, and single strains' stiffnesses move by up to 1%.", "Held at the hybrid's lattice and not its own, and with its atoms relaxed, r²SCAN gives a bulk modulus of 56.7 GPa and a shear modulus of 37.2 GPa."], "on_the_method": {"caveats": ["The DFT code strained the relaxed crystal in r²SCANh. Its largest moment is 0.50 μB. Its stresses are corrected for a coarse k-mesh by runs of r²SCAN.", "With 1,764 k-points on the coarse mesh in place of 1,152, the bulk and shear moduli are 59.2 and 41.3 GPa, and single strains' stiffnesses move by up to 1%.", "r²SCAN has next to no gap there, so that correction is rough. With unscreened exchange a metal's shear constants may be further off. HSE06 is poor for d metals. In a magnetic alloy or element, r²SCANh has several states of the d orbitals, and one of lower symmetry may lie below this one. In our tests in HSE06 one did in four of eight such metals, by 0.04 to 0.21 eV per atom."]}}, "run_times": {"this_calculation": ["r²SCAN relaxation in a fixed cell for the elastic constants, 5 runs (2 atoms, 9,375 k-points, spin-polarised): from 8 s (1 step) to 69 s (3 steps) on 16 vCPUs (AMD EPYC), summing to 2.5 min.", "r²SCANh relaxation in a fixed cell for the elastic constants, 5 runs (2 atoms, 1,152 k-points, spin-polarised): from 86 s (1 step) to 11 min (2 steps) on 16 vCPUs, summing to 29 min.", "r²SCAN single point for the elastic constants, 12 runs (2 atoms, spin-polarised): from 9 s (1,152 k-points) to 43 s (1,764 k-points) on 4 vCPUs (Intel Xeon), summing to 5.1 min.", "r²SCAN single point for the elastic constants, 2 runs (2 atoms, 9,375 k-points, spin-polarised): 40 to 78 s each on 16 vCPUs (Intel Xeon).", "r²SCANh single point for the elastic constants, 4 runs (2 atoms, 1,764 k-points, spin-polarised): 88 s to 12 min each on 16 vCPUs, summing to 20 min.", "Together these used 15 vCPU-hours."]}}